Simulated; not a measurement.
{"formula": "La5Ge2Si", "space_group": "I4/mcm", "property": "Bader charges", "method": {"name": "r²SCAN, with Bader's analysis of the density", "program": "our DFT code", "known_error": "In our tests on over 100 crystals, our DFT code's and VASP's mean charges of an element differed by 0.01 e in the median, and by about 0.3 e at most, in perchlorates, where our DFT code's match a calculation with all the electrons."}, "notes": ["Sites are numbered by element in the order of the structure's list, and are given only where an element's atoms differ by 0.05 e or more.", "A Bader charge is not an oxidation state: in a salt it's usually smaller, and in an alloy it also counts how the atoms share the space.", "Our own script averages the atoms' charges, and gives any maximum of the density on a bond between two like atoms of a non-metal or metalloid to those atoms.", "The remaining notes are on the crystal's structure and ground state.", "r²SCAN can give a metal moments that are too large, or that the real one lacks, and can choose the wrong order."], "caution": "Some of these results are doubtful; see the notes after them.", "values": {"mean_charges_e": null}, "structure": {"cell": {"a": 8.117, "c": 13.987}, "sites": [["La", "4c", 0, 0, 0], ["La", "16l", 0.1756, 0.6756, 0.1486], ["Ge", "8h", 0.3795, 0.8795, 0], ["Si", "4a", 0, 0, 0.25]], "relaxed_in": "r²SCAN", "starting_structure": "a calculated one from the Alexandria database"}, "ground_state": {"method": "r²SCAN", "program": "our DFT code", "energy_above_hull_meV_per_atom": 43, "magnetic_order": "ferromagnetic"}, "notes_on_the_results": {"notes": ["A run for this analysis departs from the ground state's: a moment differs by 0.28 μB. So one of the two isn't converged, or they are in different states. For that reason its figures, which follow, don't count as the crystal's values.", "Bader charges, in e, as each element's mean: La +1.05, Ge −1.61 and Si −2.01.", "Where an element's atoms differ, their charges by site are: La1 +1.14 and La2 +1.02.", "The atoms' regions have mean volumes, in Å³, of: La 27.0, Ge 30.0 and Si 35.6."]}, "run_times": {"this_property": ["Our DFT code, r²SCAN single point with Bader charges, 2 runs (16 atoms, 200 k-points, spin-polarised): 69 to 85 s each on 16 vCPUs (AMD EPYC)."]}}